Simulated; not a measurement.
{"formula": "CaGa4", "space_group": "I4/mmm", "property": "surface energy and work function", "of": {"face": "(1 0 1)", "terminations": ["Ca, with Ga at 1.00 Å beneath it as cut", "Ga, with Ga at 0.54 Å and Ga at 1.46 Å beneath it as cut"]}, "method": {"name": "r²SCAN on a slab", "program": "dft", "known_error": "In our r²SCAN tests, work functions were 0.2 eV too low on average and up to 0.7 (37 faces of 16 crystals), and five elements' mean surface energies within 21% of measurement; compounds' are untested."}, "notes": ["The surface stress is rough: in our test on one face of a metal, it went from 0.8 to 1.9 N/m with the mesh and the thickness.", "The cut breaks 32.3 Ca–Ga (3.29 to 3.42 Å) and 16.1 Ga–Ga (2.59 to 3.06 Å) bonds per nm², for the two new faces together.", "The slab's two sides differ, so its energy and stress are their means, and any pair of numbers is in the order of the terminations.", "The slab is bare and stoichiometric. A learned potential (PET-OMat) chose its cut and starting positions, from which r²SCAN relaxed it, with its middle held. A reconstruction may have been missed, and no other thickness was tried."], "structure": {"cell": {"a": 4.321, "c": 10.627}, "sites": [["Ca", "2a", 0, 0, 0], ["Ga", "4d", 0, 0.5, 0.25], ["Ga", "4e", 0, 0, 0.385]], "relaxed_in": "r²SCAN", "starting_structure": "a calculated one from the Materials Project", "slab": {"atoms": 20, "thickness_A": 16.0, "surface_cell": {"a": 4.32, "b": 6.13, "gamma": 110.6}}}, "values": {"mean_surface_energy_J_per_m2": 0.8, "work_function_eV": [2.61, 4.48], "mean_tensile_surface_stress_averaged_over_directions_N_per_m": 1.3, "outer_atoms_move_out_from_slab_middle_A": [{"Ca": -0.36}, {"Ga": -0.05}]}, "ground_state": {"method": "r²SCAN", "program": "dft", "energy_above_hull_meV_per_atom": 0, "magnetic_order": "none"}, "notes_on_the_results": {"notes": ["Another cut of this face gives 0.73 J/m²."]}, "run_times": {"this_property": ["The learned potential PET-OMat, first guess at the structure, which DFT may not use (5 atoms): 7 s on 4 vCPUs (AMD EPYC).", "The learned potential PET-OMat, screening and relaxations of candidate slabs, 3 runs (at most 112 atoms): from 41 s (1 face) to 2.9 min (12 faces) on 16 vCPUs (Intel Xeon), summing to 4.8 min.", "r²SCAN relaxation in a fixed cell, 5 runs (cell with vacuum): from 40 s (30 atoms, 36 k-points, 5 steps) to 63 s (40 atoms, 36 k-points, 5 steps) on 16 vCPUs (AMD EPYC), summing to 4.2 min.", "r²SCAN single point, 7 runs: from 10 s (10 atoms, 1,105 k-points) to 55 s (40 atoms, 65 k-points, cell with vacuum) on 16 vCPUs (AMD EPYC), summing to 4.1 min.", "r²SCAN single point, 3 runs (5 atoms): from 17 s (13×13×13 k-mesh) to 60 s (2,025 k-points) on 4 vCPUs (AMD EPYC), summing to 2.1 min.", "Together these used 3.6 vCPU-hours.", "These runs were for 5 cuts of its faces together."]}}